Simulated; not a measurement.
{"formula": "Sc2OCl3", "space_group": "C2/m", "property": "effective masses", "method": {"name": "r²SCAN+rVV10 without spin–orbit coupling or phonons, as the bare bands' conductivity masses, averaged over each edge's carriers at 300 K", "program": "The DFT code and BoltzTraP2 26.3.1"}, "notes": ["A carrier's mass is the harmonic mean over directions.", "The distance to the next band is the least at one k-point, among the states within 0.1 eV of the edge.", "Coordinates of k are in the reciprocal axes of the conventional cell."], "caution": "Some of these results are doubtful; see the notes after them.", "structure": {"cell": {"a": 15.367, "b": 3.583, "c": 9.934, "beta": 121.83}, "sites": [["Sc", "4i", 0.0784, 0, 0.455], ["Sc", "4i", 0.3665, 0, 0.2139], ["O", "4i", 0.0819, 0, 0.6691], ["Cl", "4i", 0.1663, 0, 0.0143], ["Cl", "4i", 0.2805, 0, 0.3864], ["Cl", "4i", 0.4567, 0, 0.7607]], "relaxed_in": "r²SCAN+rVV10", "starting_structure": "a calculated one from the Alexandria database"}, "values": {"electron_mass_mₑ": 8.2, "electron_masses_by_direction_mₑ": {"at 2° from a": 5.7, "along b": 10, "at 2° from the normal to the ab plane": 11}, "electron_mass_within_layers_mₑ": 10, "electron_density_of_states_mass_mₑ": 14, "effective_density_of_conduction_states_at_300_K_per_cm3": 1.3e+21, "conduction_bottom_at": "near k = (0.53, 0, −0.27)", "distance_to_the_next_conduction_band_eV": 0.01, "hole_mass_mₑ": 13, "hole_masses_by_direction_mₑ": {"along b": 7.3, "along a": 15, "normal to the ab plane": 46}, "hole_mass_within_layers_mₑ": 12, "hole_density_of_states_mass_mₑ": 16, "effective_density_of_valence_states_at_300_K_per_cm3": 1.7e+21, "valence_top_at": "near k = (0.09, 0.44, −0.48)", "distance_to_the_next_valence_band_eV": "over 3"}, "ground_state": {"method": "r²SCAN+rVV10", "program": "dft", "energy_above_hull_meV_per_atom": 15, "magnetic_order": "none"}, "notes_on_the_results": {"notes": ["Holes, whose edge lies at a point near k = (0.09, 0.44, −0.48): 7.34 mₑ along b, 15.4 along a and 46.2 normal to the ab plane, with a harmonic mean of 13.5. Within the layers the mass runs from 7.34 mₑ along b to 40.2 at 16° from the normal to the ab plane, with a harmonic mean of 12.4. Their density-of-states mass, with all bands and valleys, is 16.4 mₑ. At the edge's own wavevector, the next band lies 3.93 eV lower. Among the states within 0.1 eV of the edge, that vertical distance falls to about 3.46 eV.", "HSE06 puts the conduction bottom at zone-boundary point k = (0, 0, 0.5), so the electrons' masses may differ from these.", "HSE06 puts the valence top at zone-boundary point k = (0, 0, 0.5), so the holes' masses may differ from these.", "The remaining notes are on the crystal's structure and ground state.", "At its size, the gap in r²SCAN+rVV10 is typically 20 to 40% too narrow, by our tests, and can be under half the real one."], "on_the_method": {"known_error": "We have no test on bands as narrow as its electrons' and holes', whose masses depend strongly on the functional, and whose real carriers often hop as small polarons."}}, "run_times": {"this_property": ["r²SCAN+rVV10 single point with band energies, 5 runs (12 atoms, 40 k-points): from 5 s (bands at 69 k-points) to 15 s (bands at 320 k-points) on 16 vCPUs, summing to 45 s.", "r²SCAN+rVV10 single point with band energies (12 atoms, 40 k-points, bands at 2 k-points): 9 s on 4 vCPUs (Intel Xeon).", "BoltzTraP2, band interpolation and Boltzmann transport (12 atoms, 5 bands, 598 irreducible k-points): 9 s on 4 vCPUs (AMD EPYC).", "Together these used 13 vCPU-minutes."]}}